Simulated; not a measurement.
{"formula": "GaBi", "space_group": "P4/nmm", "property": "electric field gradients and quadrupole couplings", "method": {"name": "r²SCAN+rVV10", "program": "dft", "known_error": "In our tests on 74 crystals, 83 quadrupole couplings of various elements lay typically 10% from the measured ones, and within 25% four times in five, though small ones can be far off."}, "notes": ["The gradients are for atoms at rest. Vzz is the tensor's principal value of largest size. A coupling is the size of eQVzz/h, for the isotope's tabulated quadrupole moment Q (Stone, IAEA, INDC(NDS)-0833, 2021, and for Bi arXiv:2503.19488). The gradients are calculated with harder PAW data than usual, which can change the gradients at elements other than Bi by about a tenth.", "Spin–orbit coupling is left out, which can move the gradients at and beside Bi. In our tests it moved some heavy elements' by next to nothing, and Bi's in Bi₂Se₃ by over half."], "caution": "Some of these results are doubtful; see the notes after them.", "values": {"sites": {"Ga": {"Vzz_1e21_V_per_m2": -3.38, "asymmetry": 0.0, "isotope": "69Ga", "quadrupole_coupling_size_MHz": 14.0, "highest_NQR_line_MHz": 6.98}, "Bi": {"Vzz_1e21_V_per_m2": -5.18, "asymmetry": 0.0, "Vzz_axis": "along c", "isotope": "209Bi", "quadrupole_coupling_size_MHz": 52.8, "highest_NQR_line_MHz": 8.8}}}, "structure": {"origin_choice": 2, "cell": {"a": 4.405, "c": 5.702}, "sites": [["Ga", "2a", 0.75, 0.25, 0], ["Bi", "2c", 0.25, 0.25, 0.3224]], "relaxed_in": "r²SCAN+rVV10", "starting_structure": "a calculated one from the Alexandria database"}, "ground_state": {"method": "r²SCAN+rVV10", "program": "dft", "energy_above_hull_meV_per_atom": 77, "magnetic_order": "none"}, "notes_on_the_results": {"notes": ["By Löwdin's projections, Bi's p orbital along the axis of Vzz holds 1.07 electrons, and the two across it 1.01 each on average. These counts move charge from anions to cations, so they compare only between sites with like neighbours, and to about 0.03 electron. In our tests an imbalance of under 0.2 electron followed the gradient poorly.", "At Ga, a coarser mesh of k-points may change the gradient by up to a quarter, or by 0.04 × 10²¹ V/m² where it is small.", "The remaining notes are on the crystal's structure and ground state.", "Another structure of this formula, one from the Materials Project in space group F-43m, lies 73 meV per atom below the crystal.", "Spin–orbit coupling takes the ground state's density of states at the Fermi level from 0.31 to 0.21 per eV per atom."]}, "run_times": {"this_property": ["r²SCAN+rVV10 single point with electric field gradients, 2 runs (4 atoms, 800 eV cutoff): 26 s (3,380 k-points) and 41 s (9,072 k-points) on 16 vCPUs (AMD EPYC).", "r²SCAN+rVV10 single point (4 atoms, 1,936 k-points): 18 s on 4 vCPUs (AMD EPYC).", "Together these used 19 vCPU-minutes."]}}